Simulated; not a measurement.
{"formula": "K3Zn2F7", "space_group": "I4/mmm", "property": "point defect", "of": {"defect": "Ba on K's site", "site": ["K", "2a", 0, 0, 0]}, "method": {"name": "HSE06 supercell at one k-point, with the atoms held where r²SCAN left them after a search in PBEsol, and corrected for its size", "program": "VASP 6.6.1, with our DFT code for the band gap and the permittivities, and pydefect 0.10.1 for the correction"}, "notes": ["Charges from +1 to −1 were calculated, in a supercell of 108 atoms whose images lie 12.1 Å apart. There, at one mean-value k-point, away from Γ, VASP relaxed eleven defect structures with PBEsol, and then, with r²SCAN, the best at each charge that the defect held. A relaxation stops, often at its first step in the second functional, once it is predicted to gain under 4 meV more in the first or 8 meV in the second, and that gain is counted. One that runs out of steps may have up to 50 meV left. The size correction (after Kumagai and Oba) uses a static permittivity of 5.9 to 8.2 by axis. Of two sites it is on the one that is lowest at a charge of +1, by 0.24 eV in PBEsol. Its other charges were started only there, and on another site its levels may differ.", "Only the nearest neighbours are listed, so longer bonds may be left out.", "The remaining notes are on the crystal's structure and ground state.", "The gap of a halide in r²SCAN is typically 25 to 35% too narrow, by our tests."], "caution": "Some of these results are doubtful; see the notes after them.", "structure": {"cell": {"a": 4.05, "c": 21.085}, "sites": [["K", "2a", 0, 0, 0], ["K", "4e", 0, 0, 0.1844], ["Zn", "4e", 0, 0, 0.4035], ["F", "2b", 0, 0, 0.5], ["F", "4e", 0, 0, 0.3083], ["F", "8g", 0, 0.5, 0.0949]], "relaxed_in": "r²SCAN", "starting_structure": "a measured one from the Crystallography Open Database"}, "values": {"host_band_gap_eV": 6.63, "stable_charges": [1, 0], "further_charges_may_be_stable": true, "transition_levels": [{"charges": "+1/0", "above_valence_band_eV": null, "below_conduction_band_eV": null}]}, "ground_state": {"method": "r²SCAN", "program": "our DFT code", "energy_above_hull_meV_per_atom": 0, "magnetic_order": "none"}, "notes_on_the_results": {"notes": ["VASP then ran HSE06 on two of the defect's structures and on the perfect cell, with the atoms held. Those are the states that were stable in r²SCAN or might become so, and the hybrid hasn't tested any other charge. The valence-band top is the perfect cell's highest level, moved by r²SCAN's step from its k-point to the true top, and the gap of 6.6 eV is HSE06's by our DFT code.", "As the Fermi level rises through the gap, the defect's charge goes from +1 to 0. (+1/0) isn't settled: at a charge of 0, the study in r²SCAN, with self-interaction taken out, traps its electron, and the hybrid binds it less than that study does, and by under 0.6 eV if at all, on a structure from that study. It isn't known whether the defect can turn negative.", "Counting from the valence-band top, the study from r²SCAN's energies, in the same gap, has (+1/0) at 6.05 eV. That study's energy at a charge of 0 isn't plain r²SCAN's, whose self-interaction tends to spread a carrier. The trapped electron's energy is taken from its orbital, as calculated in the same structure without that carrier. Not all of that study's levels are settled.", "At a charge of +1, it has 12 F at 2.79 to 2.82 Å, where K had 12 F at 2.85 Å.", "With self-interaction taken out, the study in r²SCAN traps an electron 0.57 eV from the conduction-band bottom, at a charge of 0. Methods can differ by half an eV or more on such a carrier, even on one structure.", "At a charge of −1 the extra electrons spread widely from each of the search's usual starting structures that settled in PBEsol, whose conduction band lies too low. So four distorted starting structures were relaxed again at a k-point where that band lies 0.63 eV higher. None gave a settled structure with those electrons localised in the gap. A DX centre isn't ruled out.", "These further numbers aren't settled. A state at a charge of 0 isn't counted, since a carrier is bound less than in r²SCAN with its self-interaction taken out. If it is counted, then by HSE06's own states, at +1 and 0, (+1/0) lies 0.37 eV inside the conduction band.", "No starting structure put a second electron into the first one's distortion, so a state with two may lie lower than any here, which would deepen its level or add one.", "HSE06 often makes so wide a gap too narrow, by a few tenths of an eV or, in the widest, by over 2 eV, so levels may lie further from one edge or both than is given, and one just inside the true gap may be missed."], "on_the_method": {"known_error": "Twenty donors' levels were 0.13 eV from measured ones on average, but the eight deeper than 0.1 eV were 0.3 off and the worst 1.2."}}, "run_times": {"this_property": ["Our DFT code, r²SCAN single point (12 atoms, 64 k-points): 5 s on 4 vCPUs (Intel Xeon 6975P-C).", "Our DFT code, HSE06 single point with band energies (12 atoms, 49 k-points, bands at 2 k-points): 28 s on 16 vCPUs (AMD EPYC).", "Our DFT code, r²SCAN single point with band energies (12 atoms, 147 k-points, bands at 4 k-points): 5 s on 4 vCPUs (Intel Xeon 6975P-C).", "Our DFT code, r²SCAN DFPT Γ-point phonons, permittivity and Born charges with their ground state (12 atoms, 64 k-points, further k-points of its own for the field's response): 53 s on 4 vCPUs (Intel Xeon 6975P-C).", "pydefect, finite-size charge corrections, 14 runs: 2 to 5 s each on 4 vCPUs (AMD EPYC), summing to 43 s.", "Its runs, timed or not, include those on the perfect crystal, and the semilocal search for the defect's structures."]}}